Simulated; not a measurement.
{"formula": "Ta2FePt9", "space_group": "P4/mmm", "property": "Bader charges", "method": {"name": "r²SCAN, with Bader's analysis of the density", "program": "our DFT code", "known_error": "In our tests on over 100 crystals, our DFT code's and VASP's mean charges of an element differed by 0.01 e in the median, and by about 0.3 e at most, in perchlorates, where our DFT code's match a calculation with all the electrons."}, "notes": ["Sites are numbered by element in the order of the structure's list, and are given only where an element's atoms differ by 0.05 e or more.", "A Bader charge is not an oxidation state: in a salt it's usually smaller, and in an alloy it also counts how the atoms share the space.", "Our own script averages the atoms' charges, and gives any maximum of the density on a bond between two like atoms of a non-metal or metalloid to those atoms.", "Electrons between the atoms, as in an electride, count as an atom's unless the density has a maximum there.", "The values leave out spin–orbit coupling.", "The remaining notes are on the crystal's structure and ground state.", "r²SCAN puts the magnetic metals Cr, Fe and Co too low in energy beside many of their compounds, so one that has been made can seem unstable, most of all where that element is among its competing phases.", "r²SCAN can give a metal moments that are too large, or that the real one lacks, and can choose the wrong order."], "caution": "The crystal's structure or ground state is in some doubt; see the notes after the results.", "structure": {"cell": {"a": 3.955, "c": 11.793}, "sites": [["Ta", "2g", 0, 0, 0.3248], ["Fe", "1a", 0, 0, 0], ["Pt", "1c", 0.5, 0.5, 0], ["Pt", "2e", 0, 0.5, 0.5], ["Pt", "2h", 0.5, 0.5, 0.3348], ["Pt", "4i", 0, 0.5, 0.1684]], "relaxed_in": "r²SCAN", "starting_structure": "a calculated one from the Alexandria database"}, "values": {"mean_charges_e": {"Ta": 1.86, "Fe": 0.93, "Pt": -0.52}, "charges_of_unlike_sites_e": {"Pt1": -0.41, "Pt2": -0.56, "Pt3": -0.57, "Pt4": -0.49}, "mean_basin_volumes_Å3": {"Ta": 11.6, "Fe": 10.3, "Pt": 16.8}}, "ground_state": {"method": "r²SCAN", "program": "our DFT code", "energy_above_hull_meV_per_atom": 37, "magnetic_order": "antiferromagnetic"}, "notes_on_the_results": {"notes": ["The remaining notes are on the crystal's structure and ground state.", "In its magnetic order, a distortion strains the crystal by up to 0.4%, which is averaged out in the structure that is given.", "Spin–orbit coupling takes the ground state's density of states at the Fermi level from 0.15 to 0.19 per eV per atom."]}, "run_times": {"this_property": ["Our DFT code, r²SCAN single point with Bader charges (24 atoms, 280 k-points, spin-polarised): 37 s on 16 vCPUs (AMD EPYC)."]}}